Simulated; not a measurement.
{"series": "Responses to fields and strains: AlN with 8 X on cation sites, in a cell of 48 formula units, as a film at +3% strain", "what_changes": "the element X", "about": "These values are gathered from the members' own records, and the series may have further members that aren't given here. A pair of members is compared in the methods that have both. The methods disagree on it if two put it in opposite orders, each by more than any stated margin, and it's otherwise too close to tell if one is within that margin. Signs are counted likewise. A percentage is null where the mean size is within the margin. Agreement between methods doesn't show that they're right.", "quantities": [{"quantity": "the wurtzite phase's static permittivity along c", "methods_and_checks": ["DFT, for one domain at 0 K, from structures that the learned potential PET-MAD proposed. Each functional has its own relaxations. Against measurements, the static permittivity of stress-free cells in r²SCAN+rVV10 had errors of −35 to +15% (9 values) in AlN and its alloys."], "members": [{"member": "Sc", "r²SCAN+rVV10": 12.54, "r²SCAN": 12.5, "PBEsol": 13.67, "LDA": 13.43}, {"member": "B", "r²SCAN+rVV10": 10.42, "r²SCAN": 10.4, "PBEsol": 11.26, "LDA": 10.94}, {"member": "Y", "r²SCAN+rVV10": 12.2, "r²SCAN": 12.22, "PBEsol": 13.27, "LDA": 12.93}, {"member": "Gd", "r²SCAN+rVV10": 12.22, "r²SCAN": 12.25, "PBEsol": 13.24, "LDA": 12.92}, {"member": "La", "r²SCAN+rVV10": 13.62, "r²SCAN": 13.68, "PBEsol": 14.74, "LDA": 14.38}, {"member": "Lu", "r²SCAN+rVV10": 11.92, "r²SCAN": 11.92, "PBEsol": 12.93, "LDA": 12.65}, {"member": "In", "r²SCAN+rVV10": 10.46, "r²SCAN": 10.47, "PBEsol": 11.24, "LDA": 10.89}], "agreement": {"margin": 0.05, "all methods": {"on_each_member's_sign": {"agree": 7, "disagree": 0}, "on_each_pair's_order": {"agree": 19, "disagree": 0, "too_close_to_tell": 2}}, "r²SCAN against r²SCAN+rVV10": {"on_each_member's_sign": {"agree": 7, "disagree": 0}, "on_each_pair's_order": {"agree": 19, "disagree": 0, "too_close_to_tell": 2}, "mean_difference": 0.00857, "mean_absolute_difference_as_percent_of_the_mean_size": 0.2, "mean_absolute_difference_in_changes_between_members_as_percent_of_their_mean_size": 3.0}, "PBEsol against r²SCAN+rVV10": {"on_each_member's_sign": {"agree": 7, "disagree": 0}, "on_each_pair's_order": {"agree": 19, "disagree": 0, "too_close_to_tell": 2}, "mean_difference": 0.996, "mean_absolute_difference_as_percent_of_the_mean_size": 8.4, "mean_absolute_difference_in_changes_between_members_as_percent_of_their_mean_size": 11.9}, "LDA against r²SCAN+rVV10": {"on_each_member's_sign": {"agree": 7, "disagree": 0}, "on_each_pair's_order": {"agree": 19, "disagree": 0, "too_close_to_tell": 2}, "mean_difference": 0.68, "mean_absolute_difference_as_percent_of_the_mean_size": 5.7, "mean_absolute_difference_in_changes_between_members_as_percent_of_their_mean_size": 13.4}}}, {"quantity": "the wurtzite phase's e33, in C/m²", "methods_and_checks": ["DFT, for one domain at 0 K, from structures that the learned potential PET-MAD proposed. Each functional has its own relaxations. Against measurements, the constants e of stress-free cells in r²SCAN+rVV10 had errors of −13 to +24% (14 values) in AlN and its alloys."], "members": [{"member": "Sc", "r²SCAN+rVV10": 2.87, "r²SCAN": 2.78, "PBEsol": 3.09, "LDA": 3.22}, {"member": "B", "r²SCAN+rVV10": 2.21, "r²SCAN": 2.15, "PBEsol": 2.38, "LDA": 2.37}, {"member": "Y", "r²SCAN+rVV10": 2.33, "r²SCAN": 2.27, "PBEsol": 2.53, "LDA": 2.6}, {"member": "Gd", "r²SCAN+rVV10": 2.15, "r²SCAN": 2.09, "PBEsol": 2.35, "LDA": 2.42}, {"member": "La", "r²SCAN+rVV10": 1.69, "r²SCAN": 1.63, "PBEsol": 1.89, "LDA": 1.94}, {"member": "Lu", "r²SCAN+rVV10": 2.56, "r²SCAN": 2.5, "PBEsol": 2.75, "LDA": 2.84}, {"member": "In", "r²SCAN+rVV10": 1.95, "r²SCAN": 1.89, "PBEsol": 2.0, "LDA": 2.06}], "agreement": {"margin": 0.015, "all methods": {"on_each_member's_sign": {"agree": 7, "disagree": 0}, "on_each_pair's_order": {"agree": 20, "disagree": 1}}, "r²SCAN against r²SCAN+rVV10": {"on_each_member's_sign": {"agree": 7, "disagree": 0}, "on_each_pair's_order": {"agree": 21, "disagree": 0}, "mean_difference": -0.0643, "mean_absolute_difference_as_percent_of_the_mean_size": 2.9, "mean_absolute_difference_in_changes_between_members_as_percent_of_their_mean_size": 1.8}, "PBEsol against r²SCAN+rVV10": {"on_each_member's_sign": {"agree": 7, "disagree": 0}, "on_each_pair's_order": {"agree": 21, "disagree": 0}, "mean_difference": 0.176, "mean_absolute_difference_as_percent_of_the_mean_size": 7.8, "mean_absolute_difference_in_changes_between_members_as_percent_of_their_mean_size": 11.7}, "LDA against r²SCAN+rVV10": {"on_each_member's_sign": {"agree": 7, "disagree": 0}, "on_each_pair's_order": {"agree": 20, "disagree": 1}, "mean_difference": 0.241, "mean_absolute_difference_as_percent_of_the_mean_size": 10.7, "mean_absolute_difference_in_changes_between_members_as_percent_of_their_mean_size": 19.8}}}, {"quantity": "the wurtzite phase's d33 with its plane clamped, in pm/V", "methods_and_checks": ["DFT, for one domain at 0 K, from structures that the learned potential PET-MAD proposed. Each functional has its own relaxations. Against measurements, the constants d of stress-free cells in r²SCAN+rVV10 had errors of −22 to +28% (9 values) in AlN and its alloys."], "members": [{"member": "Sc", "r²SCAN+rVV10": 14.02, "r²SCAN": 13.36, "PBEsol": 17.45, "LDA": 17.72}, {"member": "B", "r²SCAN+rVV10": 6.8, "r²SCAN": 6.59, "PBEsol": 8.01, "LDA": 7.72}, {"member": "Y", "r²SCAN+rVV10": 9.69, "r²SCAN": 9.44, "PBEsol": 11.85, "LDA": 11.61}, {"member": "Gd", "r²SCAN+rVV10": 8.51, "r²SCAN": 8.29, "PBEsol": 10.42, "LDA": 10.21}, {"member": "La", "r²SCAN+rVV10": 6.41, "r²SCAN": 6.2, "PBEsol": 7.96, "LDA": 7.78}, {"member": "Lu", "r²SCAN+rVV10": 11.22, "r²SCAN": 10.88, "PBEsol": 13.63, "LDA": 13.56}, {"member": "In", "r²SCAN+rVV10": 6.86, "r²SCAN": 6.65, "PBEsol": 7.62, "LDA": 7.47}], "agreement": {"margin": 0.05, "all methods": {"on_each_member's_sign": {"agree": 7, "disagree": 0}, "on_each_pair's_order": {"agree": 18, "disagree": 3}}, "r²SCAN against r²SCAN+rVV10": {"on_each_member's_sign": {"agree": 7, "disagree": 0}, "on_each_pair's_order": {"agree": 21, "disagree": 0}, "mean_difference": -0.3, "mean_absolute_difference_as_percent_of_the_mean_size": 3.3, "mean_absolute_difference_in_changes_between_members_as_percent_of_their_mean_size": 4.8}, "PBEsol against r²SCAN+rVV10": {"on_each_member's_sign": {"agree": 7, "disagree": 0}, "on_each_pair's_order": {"agree": 18, "disagree": 2, "too_close_to_tell": 1}, "mean_difference": 1.92, "mean_absolute_difference_as_percent_of_the_mean_size": 21.1, "mean_absolute_difference_in_changes_between_members_as_percent_of_their_mean_size": 31.9}, "LDA against r²SCAN+rVV10": {"on_each_member's_sign": {"agree": 7, "disagree": 0}, "on_each_pair's_order": {"agree": 18, "disagree": 3}, "mean_difference": 1.79, "mean_absolute_difference_as_percent_of_the_mean_size": 19.8, "mean_absolute_difference_in_changes_between_members_as_percent_of_their_mean_size": 36.7}}}, {"quantity": "the wurtzite phase's thickness coupling kt², in %", "methods_and_checks": ["DFT, for one domain at 0 K, from structures that the learned potential PET-MAD proposed. Each functional has its own relaxations. Against measurements, the coupling of stress-free cells in r²SCAN+rVV10 had errors of −4 to +94% (7 values) in AlN and its alloys."], "members": [{"member": "Sc", "r²SCAN+rVV10": 26.6, "r²SCAN": 25.1, "PBEsol": 30.8, "LDA": 32.4}, {"member": "B", "r²SCAN+rVV10": 14.0, "r²SCAN": 13.3, "PBEsol": 16.0, "LDA": 15.9}, {"member": "Y", "r²SCAN+rVV10": 17.3, "r²SCAN": 16.5, "PBEsol": 20.3, "LDA": 20.8}, {"member": "Gd", "r²SCAN+rVV10": 14.5, "r²SCAN": 13.8, "PBEsol": 17.3, "LDA": 17.8}, {"member": "La", "r²SCAN+rVV10": 8.2, "r²SCAN": 7.7, "PBEsol": 10.3, "LDA": 10.6}, {"member": "Lu", "r²SCAN+rVV10": 21.4, "r²SCAN": 20.5, "PBEsol": 24.6, "LDA": 25.6}, {"member": "In", "r²SCAN+rVV10": 12.6, "r²SCAN": 11.9, "PBEsol": 13.3, "LDA": 13.8}], "agreement": {"margin": 0.15, "all methods": {"on_each_member's_sign": {"agree": 7, "disagree": 0}, "on_each_pair's_order": {"agree": 21, "disagree": 0}}, "r²SCAN against r²SCAN+rVV10": {"on_each_member's_sign": {"agree": 7, "disagree": 0}, "on_each_pair's_order": {"agree": 21, "disagree": 0}, "mean_difference": -0.829, "mean_absolute_difference_as_percent_of_the_mean_size": 5.1, "mean_absolute_difference_in_changes_between_members_as_percent_of_their_mean_size": 4.6}, "PBEsol against r²SCAN+rVV10": {"on_each_member's_sign": {"agree": 7, "disagree": 0}, "on_each_pair's_order": {"agree": 21, "disagree": 0}, "mean_difference": 2.57, "mean_absolute_difference_as_percent_of_the_mean_size": 15.7, "mean_absolute_difference_in_changes_between_members_as_percent_of_their_mean_size": 18.1}, "LDA against r²SCAN+rVV10": {"on_each_member's_sign": {"agree": 7, "disagree": 0}, "on_each_pair's_order": {"agree": 21, "disagree": 0}, "mean_difference": 3.19, "mean_absolute_difference_as_percent_of_the_mean_size": 19.5, "mean_absolute_difference_in_changes_between_members_as_percent_of_their_mean_size": 25.6}}}, {"quantity": "the wurtzite phase's C33, in GPa", "methods_and_checks": ["DFT, for one domain at 0 K, from structures that the learned potential PET-MAD proposed. Each functional has its own relaxations. Against measurements, the stiffness of stress-free cells in r²SCAN+rVV10 had errors of −16 to +14% (19 values) in AlN and its alloys."], "members": [{"member": "Sc", "r²SCAN+rVV10": 205.0, "r²SCAN": 208.0, "PBEsol": 177.0, "LDA": 182.0}, {"member": "B", "r²SCAN+rVV10": 325.0, "r²SCAN": 326.0, "PBEsol": 297.0, "LDA": 307.0}, {"member": "Y", "r²SCAN+rVV10": 240.0, "r²SCAN": 241.0, "PBEsol": 213.0, "LDA": 224.0}, {"member": "Gd", "r²SCAN+rVV10": 253.0, "r²SCAN": 252.0, "PBEsol": 226.0, "LDA": 237.0}, {"member": "La", "r²SCAN+rVV10": 263.0, "r²SCAN": 263.0, "PBEsol": 237.0, "LDA": 249.0}, {"member": "Lu", "r²SCAN+rVV10": 228.0, "r²SCAN": 229.0, "PBEsol": 202.0, "LDA": 210.0}, {"member": "In", "r²SCAN+rVV10": 284.0, "r²SCAN": 284.0, "PBEsol": 262.0, "LDA": 275.0}], "agreement": {"margin": 1.5, "all methods": {"on_each_member's_sign": {"agree": 7, "disagree": 0}, "on_each_pair's_order": {"agree": 21, "disagree": 0}}, "r²SCAN against r²SCAN+rVV10": {"on_each_member's_sign": {"agree": 7, "disagree": 0}, "on_each_pair's_order": {"agree": 21, "disagree": 0}, "mean_difference": 0.714, "mean_absolute_difference_as_percent_of_the_mean_size": 0.4, "mean_absolute_difference_in_changes_between_members_as_percent_of_their_mean_size": 3.0}, "PBEsol against r²SCAN+rVV10": {"on_each_member's_sign": {"agree": 7, "disagree": 0}, "on_each_pair's_order": {"agree": 21, "disagree": 0}, "mean_difference": -26.3, "mean_absolute_difference_as_percent_of_the_mean_size": 10.2, "mean_absolute_difference_in_changes_between_members_as_percent_of_their_mean_size": 4.6}, "LDA against r²SCAN+rVV10": {"on_each_member's_sign": {"agree": 7, "disagree": 0}, "on_each_pair's_order": {"agree": 21, "disagree": 0}, "mean_difference": -16.3, "mean_absolute_difference_as_percent_of_the_mean_size": 6.3, "mean_absolute_difference_in_changes_between_members_as_percent_of_their_mean_size": 10.5}}}]}